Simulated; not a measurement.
{"formula": "Pt2ZnAl2", "space_group": "P4/mbm", "property": "orbital make-up of the electronic states", "method": {"name": "r²SCAN, with Löwdin's projections of the states", "program": "our DFT code", "known_error": "In our tests on 61 crystals, our DFT code and VASP agreed within 0.05 eV on a centre and 1 point on a share nine times in ten, but another choice of orbitals often changes a share by 10 to 60% of itself, and typically moves a centre by 0.1 eV, or by 0.3 for an early metal's d and 0.7 for a metal's p."}, "notes": ["Our DFT code projects the states on free atoms' orbitals, made orthogonal by Löwdin's method, and our own script averages over energy, so counts and shares are approximate.", "A shell's centre is the mean energy of the middle 80% of its filled states, over all its element's atoms, and its marks are the means around their 10% and 90% points. Its count includes its share of the bonds, so a formally empty shell has one too.", "In our tests against measurement (in arXiv:1505.05245 and arXiv:2007.11150), r²SCAN put the d states of Zn and Cd 1.6 to 3.2 eV too high.", "Energies are from the Fermi level, and states are counted down to −12 eV, or −17 for Zn 3d and Al 3p. A shell may have gaps between its marks, so its centre is a mean and needn't be a level. Weight in a distant band can pull a mark far out, and the centre too.", "Densities of states are of both spins, and are converged to about 5%, except beside narrow peaks and in dips. Those at the Fermi level are averaged over about 0.1 eV, so beside a steep edge they take in its tail.", "The rest of the states lies in shells that aren't named, such as most elements' outer s, or in no orbital, as between the atoms. Most metals' empty p shells aren't projected on, so their neighbours' counts and shares take in part of that weight.", "These states are calculated without spin–orbit coupling, which would split Pt 5d."], "caution": "The crystal's structure or ground state is in some doubt; see the notes after the results.", "values": {"filled_shells": {"Pt 5d": {"electrons_per_atom": 9.1, "centre_eV": -4.51, "lower_mark_eV": -6.7, "upper_mark_eV": -2.6}, "Zn 3d": {"electrons_per_atom": 10.0, "centre_eV": -7.94, "lower_mark_eV": -8.2, "upper_mark_eV": -7.3}, "Al 3p": {"electrons_per_atom": 2.4, "centre_eV": -4.88, "lower_mark_eV": -8.8, "upper_mark_eV": -1.1}}, "states_at_the_fermi_level_per_eV_per_atom": 0.23, "mean_states_per_eV_per_atom_in_ranges_from_the_fermi_level": {"−1.5 to 0 eV": 0.25, "−0.3 to 0 eV": 0.25, "0 to 0.3 eV": 0.23, "0 to 1.5 eV": 0.27}, "shares_at_the_fermi_level_percent": {"Al 3p": 34, "Pt 5d": 29, "Zn 3d": 1, "the rest": 36}, "states_at_the_fermi_level_per_eV_per_atom_of_its_element": {"Pt 5d": 0.17, "Zn 3d": 0.007, "Al 3p": 0.2}}, "structure": {"cell": {"a": 7.202, "c": 2.946}, "sites": [["Pt", "4g", 0.1521, 0.6521, 0], ["Zn", "2a", 0, 0, 0], ["Al", "4h", 0.3549, 0.8549, 0.5]], "relaxed_in": "r²SCAN", "starting_structure": "a calculated one from the Alexandria database"}, "ground_state": {"method": "r²SCAN", "program": "our DFT code", "energy_above_hull_meV_per_atom": 113, "magnetic_order": "none"}, "notes_on_the_results": {"notes": ["Within 1.5 eV of the Fermi level the density of states, per eV and atom and averaged over about 0.1 eV, is highest (0.38) at the upper end of that range. Within 1.5 eV of the Fermi level it is lowest (0.18) at −0.90 eV.", "The remaining notes are on the crystal's structure and ground state.", "Another structure of this formula, one from Alexandria in space group P-3m1, lies 93 meV per atom below the crystal."]}, "run_times": {"this_property": ["Our DFT code, r²SCAN single point with density of states (10 atoms, 300 k-points, 1,782-point k-mesh for the density of states): 15 s on 16 vCPUs (Intel Xeon)."]}}